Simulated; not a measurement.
{"formula": "Ba2PdCmO6", "space_group": "Fm-3m", "property": "optical response and colour of a metal", "method": {"name": "r²SCAN", "program": "dft", "known_error": "In our tests on 21 metals, its reflectance near 633 nm missed the measured one by 4 percentage points in the median, but by 19 to 28 in copper, TiN and AuAl₂, and in an earlier test by 38 in VN."}, "notes": ["The spectrum is that of independent particles, without local fields or spin–orbit coupling. The free electrons' damping isn't calculated, but taken as 0.1 eV. The transitions between bands are smeared by 0.1 eV, and their lifetimes, which would smooth peaks and dips, are left out.", "A reflectance is a flat surface's at normal incidence, and the colour is that of its mirror reflection in daylight. They and ε are means over polarisations. The film is free-standing and has that mean ε, and the sunlight is AM1.5G. The sphere is far smaller than the wavelength, and a value for a range is a mean over photon energy. The dip is the lowest clear local minimum from 390 to 750 nm, and its place is only rough.", "These are the figures of the magnetic order that is given, and can change much with that order. The plasma energy and colour can be far off if the moments are false. Correlation, which makes the electrons of a narrow f band heavier, is left out, so the real plasma energies are probably lower. r²SCAN misplaces the f levels of Cm, so the transitions from or to them are unreliable.", "The lowest plasmon is taken as the first energy at which ε₁ rises through zero with an ε₂ under 2, or under 5 if that zero is sharp. The strongest peak of energy loss can lie far higher. Over 8 eV ε₁ often grazes zero, so the plasmon can be many eV wide, and another zero could have counted. Its energy hasn't been tested against measurement.", "The remaining notes are on the crystal's structure and ground state.", "Nearly all the compounds of Cm from which the hull is built are copies of like elements' compounds, so a missing competing phase is likelier than usual.", "Without a U, r²SCAN can turn an insulating oxide or halide with moments into a metal.", "r²SCAN can choose the wrong magnetic order in a metal."], "structure": {"cell": {"a": 8.382}, "sites": [["Ba", "8c", 0.25, 0.25, 0.25], ["Pd", "4a", 0, 0, 0], ["Cm", "4b", 0.5, 0.5, 0.5], ["O", "24e", 0.2403, 0, 0]], "relaxed_in": "r²SCAN", "starting_structure": "a guess, made by putting other elements into another crystal's structure, with its cell estimated from like compounds, by learned potentials and a fit to DFT's volumes"}, "values": {"unscreened_plasma_energy_of_free_electrons_eV": 2.32, "lowest_plasmon_eV": 12.13, "interband_onset_eV": null, "reflectance_percent": {"450 nm": 19, "550 nm": 11, "633 nm": 11, "650 nm": 12}, "permittivity_at_633_nm": {"ε1": 2.3, "ε2": 2.1}, "dip_in_reflectance": {"wavelength_nm": 580, "reflectance_percent": 11}, "interband_ε2": {"0.5 eV": 22, "0.75 eV": 9.1, "1 eV": 3.7, "1.25 eV": 1.9, "1.5 eV": 2.9, "2 eV": 1.9, "3 eV": 2.8, "5 eV": 3.8}, "colour_CIELAB": {"L*": 41, "a*": 5, "b*": -15, "C*": 16}, "sunlight_absorbed_by_an_opaque_piece_percent": 70, "daylight_through_a_10_nm_film_percent": 82, "absorption_of_a_small_sphere_in_water_um2_per_um3": {"400 to 700 nm": 8.6, "700 to 1350 nm": 22}, "mean_interband_ε2_from_800_to_2500_nm": 6.3}, "ground_state": {"method": "r²SCAN", "program": "dft", "energy_above_hull_meV_per_atom": 9, "magnetic_order": "ferromagnetic"}, "notes_on_the_results": {"notes": ["The mean ε₁ first rises through zero at 1.34 eV, but with an ε₂ of 2.5 that is too damped to count as a plasmon. With such a loss a zero counts only if its width is under a fifth of its energy, and this one's width is 0.41 eV. The lowest zero that is sharp, or has little loss, is the plasmon at 12.13 eV.", "Up to 8 eV, the mean ε₂ of the transitions between bands has local peaks of 3.0 at 1.5 eV, 6.7 at 3.3 eV and 4.0 at 4.8 eV. It is already over 1 at 0.3 eV, the lowest energy that is looked at, so no onset is given. A clear window, in which it stays under 1 just above the plasmon, is looked for only where the plasmon lies under 5 eV.", "Between 0.5 and 5 eV, a small sphere of it in water absorbs with its most prominent peak at 1.17 eV, where its cross-section for each volume is 51 μm² per μm³ and ε is −3.1 + 2.4i. The sphere's plasmon needs ε₁ near −3.5 and a small ε₂."]}, "run_times": {"this_property": ["r²SCAN single point with independent-particle optics (10 atoms, 9×9×9 k-mesh, 73 empty bands, k·p interpolation between the k-points, spin-polarised): 11 min on 4 vCPUs (Intel Xeon)."]}}